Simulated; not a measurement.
{"formula": "CdF2", "space_group": "Fm-3m", "property": "relaxed structure and ground state", "method": {"name": "r²SCAN", "program": "ABINIT 10.8.3", "in_general": "The crystal is relaxed with density functional theory in ABINIT, a plane-wave PAW code, using r²SCAN, a meta-GGA functional, with spin. DFT starts from a learned potential's guess (PET-MAD or PET-OMat) where that lies near the starting structure, and from the starting structure too where the guess goes far. A few collinear magnetic orders are tried wherever a moment survives, and the relaxation keeps the starting symmetry unless such an order lowers it. All this is at 0 K, for perfectly ordered crystals, without zero-point energy, spin–orbit coupling, a Hubbard U or long-range dispersion forces. ABINIT's PAW files are the JTH set, which was made with PBE.", "caveats": ["With this program's PAW files, the formation energies of some oxides, nitrides and fluorides lay 0.04 to 0.07 eV per atom from another program's in tests."]}, "values": {"volume_Å3_per_atom": 13.04, "density_g_per_cm3": 6.38, "formation_energy_eV_per_atom": -2.493, "band_gap_eV": 3.76, "least_direct_gap_eV": 4.25, "magnetic_order": "none"}, "structure": {"cell": {"a": 5.389}, "sites": [["Cd", "4a", 0, 0, 0], ["F", "8c", 0.25, 0.25, 0.25]], "relaxed_in": "r²SCAN", "starting_structure": "a measured one from the Crystallography Open Database", "before_relaxation": {"space_group": "Fm-3m", "cell": {"a": 5.388}, "sites": [["Cd", "4a", 0, 0, 0], ["F", "8c", 0.25, 0.25, 0.25]]}}, "measured": ["Measured at an unlisted temperature: a = 5.388 Å (Wyckoff, Crystal Structures, volume 1, 1963; COD 9009006). The relaxed volume is 0.1% larger."], "notes_on_the_results": {"notes": ["Relaxed CdF₂: space group Fm-3m, 3 atoms in the primitive cell, 13.04 Å³ per atom, 6.38 g/cm³", "Neighbours: Cd has 8 F at 2.33 Å [CdF₈ cube]. F has 4 Cd at 2.33 Å. The shortest Cd–Cd distance is 3.81 Å.", "Formation energy: −2.493 eV per atom, from hcp Cd (space group P6_3/mmc) and F₂ molecules.", "Magnetism: no moments survive from a start with parallel spins.", "Band gap (r²SCAN): 3.76 eV, indirect, from W to Γ. The least direct gap is 4.25 eV, at Γ."]}, "run_times": {"this_calculation": ["ABINIT, r²SCAN single point, 2 runs (3 atoms): 31 s (5×5×5 k-mesh, spin-polarised, light settings) and 41 s (8×8×8 k-mesh) on 16 vCPUs (AMD EPYC).", "The learned potential PET-OMat, finite-difference Hessian to precondition DFT's relaxation (3 atoms): 10 s on 4 vCPUs (AMD EPYC).", "ABINIT, r²SCAN relaxation (3 atoms, 5×5×5 k-mesh, 2 steps): 49 s on 16 vCPUs (AMD EPYC).", "ABINIT, r²SCAN single point with band energies (3 atoms, 6×6×6 k-mesh, bands at 83 k-points): 52 s on 16 vCPUs (AMD EPYC).", "Together these used 47 vCPU-minutes."]}}